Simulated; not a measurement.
{"material": "TiCu₂Al on 6H-SiC(000-1)", "family": "contacts to silicon carbide", "design": {"semiconductor": "6H-SiC", "face": "(000-1)", "contact": "TiCu2Al"}, "name": "TiCu₂Al on 6H-SiC(000-1)", "semiconductor": "6H-SiC", "semiconductor_face": "(000-1)", "contact": "TiCu2Al", "contact_structure": "relaxed from COD 1541231", "contact_space_group": "Fm-3m", "spin": "none, so any magnetic order is left out", "terminating_element": null, "segregated_element": null, "method": "Periodic cells of alternating semiconductor and contact, each with two interfaces and its own orientation of the contact, which takes the strain. The learned potential PET-MAD chose each cell's endings and arrangement. Our DFT code then relaxed all but the semiconductor's middle in r²SCAN (PAW, 480 eV). A barrier joins r²SCAN's Fermi level to the bulk's HSE06 band edges through the electrostatic potential in that middle, with spin–orbit coupling in the valence edge. It is the named face's, and the interface energy is the mean of that face's and the opposite one's. The interface energy is against the bulk semiconductor and the strained contact, whose strain energy is the learned potential's, at the chemical potentials given, which are in the middle of any range that is left free, and against the pure element for any added atoms. That with no reservoir has each cell at the potentials that favour it least, of those that the two crystals allow. A relaxation has settled once its forces are under 0.12 eV/Å and the next step promises under 0.03 eV, or once they are under 0.35 eV/Å and two steps have gained under 0.03 eV.", "check_against_measurements": {"summary": "This method failed its comparison with measurements on such contacts. Against 8 published barriers of cleanly laid or reacted contacts on bare 6H-SiC, it was 0.39 eV off (root mean square), and 0.18 eV too high on average. Seven more, on oxygen-covered 3C-SiC, were 0.71 eV too low. Over all 15, the difference between two contacts was 0.51 eV off, which is worse than the 0.41 eV of predicting none, and had the right sign in only 12 of 23 pairs that differ by 0.2 eV or more. Most compounds, and interface energies, are unchecked. The calculated gaps are 0.11 to 0.14 eV under the measured ones in Hara's thesis (Kyoto University). So these values are this method's, and aren't known to be a real contact's.", "properties": {}}, "notes": ["with one cell, the barrier is that of the arrangement found, and another search could give a different one", "on this polar face the barrier is rough, as the potential's slope in the semiconductor's middle is followed in a straight line to the face", "every interface is clean and at 0 K; the search lets the outer 3 to 4 Å of each crystal mix, which for a reactive metal can take up most or all of the contact, as that may be only 11 Å thick", "the search is short and can miss the lowest arrangement, and the barriers have no image lowering or band bending", "the k-mesh is shifted to leave out the zone's centre, so states at a band's very edge aren't sampled; a negative barrier means that the Fermi level lies in the band, and its size is rough", "VASP supplied the band edges' small steps from the k-mesh to the true extrema, and the spin–orbit shift", "the search could add or remove outer atoms, so the element that meets the contact needn't be the one that usually ends this face"], "electron_barrier_eV": 1.28, "hole_barrier_eV": 1.63, "hse06_band_gap_eV": 2.91, "interface_energy_J_per_m2": 1.75, "interface_energy_with_no_reservoir_J_per_m2": 2.41, "values_are": "means over the cells", "cells_without_a_result": 0, "barrier_standard_error_eV": 0.27, "barrier_standard_error_is": "from the 0.27 eV by which such a contact's cells usually scatter", "chemical_potentials_against_the_elements_eV": {"Si": -0.36, "C": -0.36, "Ti": -0.46, "Cu": -0.23, "Al": -0.46}, "cells": [{"contact_face": "(111)", "contact_strains_percent": [-3.8, -3.8], "area_angstrom2": 57.4, "formula": "C63Al12Cu28Si66Ti17", "electron_barrier_eV": 1.28, "hole_barrier_eV": 1.63, "interface_energy_J_per_m2": 1.75, "rough_electron_barrier_at_the_opposite_face_eV": 1.46, "k_mesh": [4, 4, 1], "largest_force_eV_per_angstrom": 0.071, "relaxation_settled": true, "thickest_mixed_layer_angstrom": 1.4, "contact_atoms": 57, "contact_atoms_over_3.6_angstrom_from_the_semiconductors": 33, "structure_from_the_learned_potential": {"lattice_angstrom": [[6.153, 5.329, 0.0], [-7.692, 2.664, 0.0], [0.588, -3.035, 36.932]], "species": ["Cu", "Cu", "Cu", "Cu", "Al", "Al", "Al", "Al", "Cu", "Cu", "Cu", "Cu", "Ti", "Ti", "Ti", "Ti", "Si", "Si", "Si", "Si", "C", "C", "C", "C", "C", "C", "C", "Si", "Si", "Si", "Si", "Si", "Si", "Si", "C", "C", "C", "C", "C", "C", "C", "Si", "Si", "Si", "Si", "Si", "Si", "Si", "C", "C", "C", "C", "C", "C", "C", "Si", "Si", "Si", "Si", "Si", "Si", "Si", "C", "C", "C", "C", "C", "C", "C", "Si", "Si", "Si", "Si", "Si", "Si", "Si", "C", "C", "C", "C", "C", "C", "C", "Si", "Si", "Si", "Si", "Si", "Si", "Si", "C", "C", "C", "C", "C", "C", "C", "Si", "Si", "Si", "Si", "Si", "Si", "Si", "C", "C", "C", "C", "C", "C", "C", "Si", "Si", "Si", "Si", "Si", "Si", "Si", "C", "C", "C", "C", "C", "C", "C", "Si", "Si", "Si", "Si", "Si", "Si", "Si", "C", "C", "C", "C", "C", "C", "C", "Ti", "Si", "Si", "Si", "Cu", "Si", "Si", "Si", "Cu", "Cu", "Cu", "Ti", "Ti", "Ti", "Ti", "Cu", "Cu", "Cu", "Cu", "Al", "Al", "Al", "Al", "Cu", "Cu", "Cu", "Cu", "Ti", "Ti", "Ti", "Ti", "Cu", "Cu", "Cu", "Cu", "Al", "Al", "Al", "Al", "Cu", "Cu", "Cu", "Cu", "Ti", "Ti", "Ti", "Ti"], "cartesian_positions_angstrom": [[-5.965, 3.487, -14.663], [-2.909, 6.163, -14.002], [-2.149, 2.149, -13.517], [0.985, 4.806, -13.573], [-1.365, 4.393, -13.61], [2.466, 2.999, -13.609], [-0.54, 0.382, -13.608], [-4.453, 1.747, -13.558], [3.393, 5.155, -12.615], [-0.574, 6.532, -12.649], [-3.633, 4.014, -12.612], [0.07, 2.663, -12.591], [-6.026, 3.538, -12.074], [1.589, 4.351, -10.745], [-3.095, 1.764, -10.72], [-1.542, 4.459, -10.66], [4.511, 4.534, -10.429], [-0.056, 1.868, -10.368], [-0.031, 6.97, -10.384], [-4.461, 4.459, -10.343], [-6.135, 3.536, -9.883], [1.534, 6.169, -9.785], [-1.638, 6.271, -9.773], [0.003, 3.592, -9.717], [-1.528, 0.935, -9.725], [3.091, 3.531, -9.702], [-3.017, 3.532, -9.698], [1.551, 6.206, -7.912], [-6.149, 3.547, -7.914], [-1.571, 6.215, -7.887], [-0.0, 3.579, -7.87], [-1.543, 0.905, -7.866], [3.072, 3.553, -7.851], [-3.05, 3.542, -7.855], [-4.616, 2.66, -7.268], [1.532, 2.655, -7.257], [-7.688, 2.669, -7.265], [-0.007, 5.351, -7.255], [3.078, 5.332, -7.24], [-3.083, 5.323, -7.223], [-1.523, 2.668, -7.218], [-4.618, 2.665, -5.363], [-3.076, 5.329, -5.341], [-1.533, 2.666, -5.339], [-0.001, 5.338, -5.358], [0.006, 0.003, -5.36], [1.537, 2.658, -5.356], [3.076, 5.332, -5.349], [-6.152, 3.552, -4.719], [3.073, 3.553, -4.718], [-3.079, 3.55, -4.716], [-1.538, 6.221, -4.717], [-1.535, 0.886, -4.717], [0.004, 3.558, -4.719], [1.538, 6.22, -4.72], [-6.153, 3.553, -2.831], [3.077, 3.553, -2.831], [-3.077, 3.553, -2.831], [-1.538, 6.217, -2.831], [-1.538, 0.888, -2.831], [0.0, 3.553, -2.831], [1.538, 6.217, -2.831], [0.0, 1.776, -2.204], [1.538, 4.441, -2.204], [-4.615, 4.441, -2.204], [4.615, 4.441, -2.204], [-3.077, 1.776, -2.204], [-1.538, 4.441, -2.204], [0.0, 7.105, -2.204], [0.0, 1.776, -0.317], [1.538, 4.441, -0.317], [-4.615, 4.441, -0.317], [4.615, 4.441, -0.317], [-3.077, 1.776, -0.317], [-1.538, 4.441, -0.317], [0.0, 7.105, -0.317], [-4.615, 2.664, 0.307], [-3.077, 5.329, 0.307], [-1.538, 2.664, 0.307], [0.0, 5.329, 0.307], [0.0, 0.0, 0.307], [1.538, 2.664, 0.307], [3.077, 5.329, 0.307], [-4.615, 2.664, 2.2], [-3.077, 5.329, 2.2], [-1.538, 2.664, 2.2], [0.0, 5.329, 2.2], [0.0, 0.0, 2.2], [1.538, 2.664, 2.2], [3.077, 5.329, 2.2], [0.0, 1.776, 2.831], [1.538, 4.441, 2.831], [-4.615, 4.441, 2.831], [4.615, 4.441, 2.831], [-3.077, 1.776, 2.831], [-1.538, 4.441, 2.831], [0.0, 7.105, 2.831], [-0.002, 1.778, 4.72], [1.536, 4.435, 4.72], [-4.612, 4.44, 4.719], [4.615, 4.438, 4.72], [-3.078, 1.771, 4.718], [-1.534, 4.439, 4.72], [-0.002, 7.105, 4.718], [-6.154, 3.556, 5.343], [3.078, 3.551, 5.351], [-3.071, 3.548, 5.343], [-1.54, 6.216, 5.351], [-1.538, 0.884, 5.35], [-0.0, 3.55, 5.357], [1.533, 6.211, 5.343], [1.515, 6.209, 7.226], [-6.146, 3.572, 7.226], [-3.061, 3.531, 7.226], [-1.536, 0.889, 7.24], [-1.536, 6.21, 7.24], [3.072, 3.549, 7.24], [0.001, 3.549, 7.258], [-4.615, 2.661, 7.819], [-7.677, 2.664, 7.856], [-3.081, 5.311, 7.856], [3.066, 5.336, 7.855], [-1.53, 2.644, 7.878], [-0.018, 5.327, 7.878], [1.548, 2.675, 7.88], [-4.615, 2.66, 9.681], [3.015, 5.367, 9.743], [-7.621, 2.691, 9.744], [-3.084, 5.25, 9.745], [-1.477, 2.615, 9.804], [-0.069, 5.294, 9.806], [1.548, 2.735, 9.807], [-3.055, 3.458, 10.356], [-6.085, 3.611, 10.357], [1.45, 6.239, 10.358], [-1.599, 6.216, 10.401], [-1.512, 0.829, 10.398], [3.111, 3.599, 10.403], [0.0, 3.547, 10.397], [4.617, 4.442, 11.64], [1.232, 6.588, 12.215], [-3.243, 3.094, 12.215], [-5.673, 3.628, 12.216], [0.002, 3.551, 12.408], [-0.794, 1.269, 13.05], [-1.583, 5.381, 13.057], [2.378, 4.008, 13.057], [-0.658, 7.512, 13.585], [-3.933, 4.802, 13.58], [3.052, 6.329, 13.591], [1.256, 2.082, 14.428], [-1.899, 3.204, 14.43], [0.649, 5.37, 14.427], [4.616, 4.435, 14.493], [-4.611, 2.658, 15.144], [2.37, 4.0, 15.67], [-0.794, 1.273, 15.648], [-1.564, 5.381, 15.671], [-0.682, 7.577, 16.247], [-3.865, 4.797, 16.25], [3.025, 6.281, 16.257], [0.002, 3.548, 16.442], [4.619, 4.435, 17.053], [0.768, 5.777, 17.12], [1.548, 1.78, 17.162], [-2.302, 3.109, 17.167], [2.344, 4.004, 18.134], [-1.556, 5.351, 18.137], [-0.775, 1.299, 18.107], [-4.609, 2.664, 18.052], [-0.739, 7.566, 19.078], [3.08, 6.251, 19.094], [-3.846, 4.85, 19.082], [-0.011, 3.537, 19.076], [4.624, 4.421, 19.854], [0.773, 5.775, 19.784], [1.564, 1.778, 19.893], [-2.32, 3.126, 19.932], [2.292, 4.041, 20.702], [-1.484, 5.324, 20.728], [-0.769, 1.339, 20.607], [-4.627, 2.626, 20.714], [0.034, 3.44, 21.703], [-3.876, 4.945, 21.749], [3.193, 6.187, 21.703], [-0.864, 7.634, 21.706]]}, "structure_relaxed_in_r2scan": {"lattice_angstrom": [[6.153, 5.329, 0.0], [-7.692, 2.664, 0.0], [0.571, -3.03, 36.942]], "species": ["Cu", "Cu", "Cu", "Cu", "Al", "Al", "Al", "Al", "Cu", "Cu", "Cu", "Cu", "Ti", "Ti", "Ti", "Ti", "Si", "Si", "Si", "Si", "C", "C", "C", "C", "C", "C", "C", "Si", "Si", "Si", "Si", "Si", "Si", "Si", "C", "C", "C", "C", "C", "C", "C", "Si", "Si", "Si", "Si", "Si", "Si", "Si", "C", "C", "C", "C", "C", "C", "C", "Si", "Si", "Si", "Si", "Si", "Si", "Si", "C", "C", "C", "C", "C", "C", "C", "Si", "Si", "Si", "Si", "Si", "Si", "Si", "C", "C", "C", "C", "C", "C", "C", "Si", "Si", "Si", "Si", "Si", "Si", "Si", "C", "C", "C", "C", "C", "C", "C", "Si", "Si", "Si", "Si", "Si", "Si", "Si", "C", "C", "C", "C", "C", "C", "C", "Si", "Si", "Si", "Si", "Si", "Si", "Si", "C", "C", "C", "C", "C", "C", "C", "Si", "Si", "Si", "Si", "Si", "Si", "Si", "C", "C", "C", "C", "C", "C", "C", "Ti", "Si", "Si", "Si", "Cu", "Si", "Si", "Si", "Cu", "Cu", "Cu", "Ti", "Ti", "Ti", "Ti", "Cu", "Cu", "Cu", "Cu", "Al", "Al", "Al", "Al", "Cu", "Cu", "Cu", "Cu", "Ti", "Ti", "Ti", "Ti", "Cu", "Cu", "Cu", "Cu", "Al", "Al", "Al", "Al", "Cu", "Cu", "Cu", "Cu", "Ti", "Ti", "Ti", "Ti"], "cartesian_positions_angstrom": [[-5.98, 3.496, -14.654], [-2.915, 6.168, -14.268], [-2.147, 2.146, -13.508], [0.977, 4.795, -13.583], [-1.385, 4.402, -13.609], [2.494, 3.006, -13.628], [-0.558, 0.351, -13.592], [-4.454, 1.731, -13.541], [3.4, 5.13, -12.616], [-0.582, 6.534, -12.668], [-3.63, 4.016, -12.619], [0.084, 2.659, -12.608], [-6.032, 3.542, -12.077], [1.607, 4.34, -10.72], [-3.074, 1.747, -10.703], [-1.523, 4.454, -10.653], [4.482, 4.543, -10.459], [-0.042, 1.859, -10.374], [-0.042, 6.98, -10.402], [-4.459, 4.449, -10.349], [-6.124, 3.537, -9.873], [1.518, 6.175, -9.786], [-1.644, 6.277, -9.776], [0.004, 3.571, -9.701], [-1.504, 0.923, -9.716], [3.1, 3.515, -9.689], [-3.022, 3.53, -9.689], [1.549, 6.203, -7.903], [-6.146, 3.546, -7.909], [-1.575, 6.215, -7.887], [-0.001, 3.575, -7.853], [-1.537, 0.907, -7.86], [3.071, 3.548, -7.841], [-3.047, 3.541, -7.841], [-4.613, 2.658, -7.267], [1.532, 2.653, -7.248], [-7.686, 2.667, -7.261], [-0.009, 5.349, -7.255], [3.08, 5.33, -7.243], [-3.084, 5.322, -7.219], [-1.523, 2.667, -7.211], [-4.617, 2.662, -5.362], [-3.076, 5.328, -5.34], [-1.534, 2.664, -5.337], [-0.002, 5.337, -5.357], [0.004, 0.001, -5.359], [1.536, 2.656, -5.352], [3.076, 5.33, -5.351], [-6.152, 3.549, -4.719], [3.073, 3.552, -4.718], [-3.079, 3.55, -4.715], [-1.538, 6.22, -4.716], [-1.536, 0.885, -4.717], [0.004, 3.557, -4.718], [1.538, 6.219, -4.721], [-6.153, 3.553, -2.831], [3.077, 3.553, -2.831], [-3.077, 3.553, -2.831], [-1.538, 6.217, -2.831], [-1.538, 0.888, -2.831], [0.0, 3.553, -2.831], [1.538, 6.217, -2.831], [0.0, 1.776, -2.204], [1.538, 4.441, -2.204], [-4.615, 4.441, -2.204], [4.615, 4.441, -2.204], [-3.077, 1.776, -2.204], [-1.538, 4.441, -2.204], [0.0, 7.105, -2.204], [0.0, 1.776, -0.317], [1.538, 4.441, -0.317], [-4.615, 4.441, -0.317], [4.615, 4.441, -0.317], [-3.077, 1.776, -0.317], [-1.538, 4.441, -0.317], [0.0, 7.105, -0.317], [-4.615, 2.664, 0.307], [-3.077, 5.329, 0.307], [-1.538, 2.664, 0.307], [0.0, 5.329, 0.307], [0.0, 0.0, 0.307], [1.538, 2.664, 0.307], [3.077, 5.329, 0.307], [-4.615, 2.664, 2.2], [-3.077, 5.329, 2.2], [-1.538, 2.664, 2.2], [0.0, 5.329, 2.2], [0.0, 0.0, 2.2], [1.538, 2.664, 2.2], [3.077, 5.329, 2.2], [0.0, 1.776, 2.831], [1.538, 4.441, 2.831], [-4.615, 4.441, 2.831], [4.615, 4.441, 2.831], [-3.077, 1.776, 2.831], [-1.538, 4.441, 2.831], [0.0, 7.105, 2.831], [-0.002, 1.779, 4.719], [1.537, 4.438, 4.719], [-4.613, 4.443, 4.718], [4.615, 4.441, 4.719], [-3.075, 1.774, 4.718], [-1.534, 4.441, 4.719], [-0.003, 7.106, 4.718], [-6.154, 3.557, 5.341], [3.079, 3.554, 5.349], [-3.072, 3.552, 5.341], [-1.541, 6.218, 5.349], [-1.537, 0.885, 5.348], [0.0, 3.553, 5.353], [1.536, 6.214, 5.341], [1.519, 6.212, 7.224], [-6.146, 3.572, 7.224], [-3.062, 3.537, 7.224], [-1.537, 0.893, 7.239], [-1.533, 6.213, 7.24], [3.072, 3.55, 7.239], [0.001, 3.552, 7.251], [-4.614, 2.664, 7.82], [-7.679, 2.669, 7.854], [-3.08, 5.317, 7.858], [3.068, 5.336, 7.855], [-1.533, 2.65, 7.872], [-0.014, 5.331, 7.872], [1.549, 2.675, 7.873], [-4.613, 2.664, 9.682], [3.023, 5.368, 9.745], [-7.628, 2.695, 9.741], [-3.082, 5.259, 9.748], [-1.48, 2.634, 9.793], [-0.053, 5.294, 9.793], [1.536, 2.729, 9.794], [-3.057, 3.471, 10.37], [-6.091, 3.608, 10.367], [1.462, 6.24, 10.364], [-1.586, 6.224, 10.393], [-1.517, 0.842, 10.39], [3.106, 3.593, 10.407], [0.001, 3.552, 10.381], [4.627, 4.443, 11.614], [1.24, 6.582, 12.212], [-3.245, 3.093, 12.218], [-5.678, 3.633, 12.216], [0.009, 3.545, 12.417], [-0.777, 1.273, 13.04], [-1.589, 5.36, 13.054], [2.366, 4.006, 13.03], [-0.623, 7.496, 13.583], [-3.951, 4.771, 13.596], [3.044, 6.369, 13.597], [1.259, 2.068, 14.44], [-1.894, 3.2, 14.442], [0.65, 5.364, 14.418], [4.615, 4.438, 14.42], [-4.596, 2.661, 15.177], [2.391, 4.001, 15.618], [-0.802, 1.249, 15.609], [-1.572, 5.403, 15.624], [-0.672, 7.581, 16.252], [-3.862, 4.8, 16.262], [3.026, 6.279, 16.272], [0.007, 3.548, 16.432], [4.624, 4.435, 16.992], [0.767, 5.778, 17.115], [1.549, 1.78, 17.178], [-2.304, 3.115, 17.157], [2.353, 4.011, 18.114], [-1.554, 5.352, 18.118], [-0.782, 1.303, 18.103], [-4.599, 2.662, 18.069], [-0.735, 7.566, 19.033], [3.073, 6.251, 19.084], [-3.839, 4.848, 19.054], [-0.004, 3.546, 19.06], [4.629, 4.417, 19.83], [0.753, 5.782, 19.797], [1.56, 1.769, 19.875], [-2.326, 3.129, 19.928], [2.269, 4.036, 20.657], [-1.512, 5.308, 20.75], [-0.791, 1.352, 20.62], [-4.631, 2.633, 20.722], [0.071, 3.446, 21.673], [-3.917, 4.996, 21.734], [3.162, 6.135, 21.677], [-0.898, 7.626, 21.678]]}}], "notes_on_the_results": {"notes": ["the search could add or remove atoms at the chemical potentials given, as if from a reservoir, and the interface energy includes what that gained; had the two crystals been their only source, with pure elements left over, the same cells would give 2.41 J/m², or less if those elements reacted in turn"]}, "run_times": ["structure search with the learned potential PET-MAD (186 atoms): 791 s on 16 vCPUs (AMD EPYC).", "r²SCAN relaxation in our DFT code (186 atoms): 163 s on 16 vCPUs (AMD EPYC).", "r²SCAN single point in our DFT code (186 atoms): 1,337 s on 16 vCPUs (Intel Xeon)."]}